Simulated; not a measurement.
{"formula": "Rb3KO2", "space_group": "C2/m", "property": "effective masses", "method": {"name": "r²SCAN+rVV10 without spin–orbit coupling or phonons, as the bare bands' conductivity masses, averaged over each edge's carriers at 300 K", "program": "The DFT code and BoltzTraP2 26.3.1", "known_error": "We have no test on bands as narrow as its holes', whose masses depend strongly on the functional, and whose real carriers often hop as small polarons, while in our tests the electrons' masses of 12 semiconductors were 8% off HSE06's."}, "notes": ["A carrier's mass is the harmonic mean over directions.", "The distance to the next band is the least at one k-point, among the states within 0.1 eV of the edge.", "Coordinates of k are in the reciprocal axes of the conventional cell.", "The remaining notes are on the crystal's structure and ground state.", "The gap in r²SCAN+rVV10 is typically 20 to 30% too narrow, by our tests."], "caution": "The crystal's structure or ground state is in some doubt; see the notes after the results.", "values": {"electron_mass_mₑ": 0.38, "electron_density_of_states_mass_mₑ": 0.37, "effective_density_of_conduction_states_at_300_K_per_cm3": 5.7e+18, "conduction_bottom_at": "Γ", "distance_to_the_next_conduction_band_eV": 1.22, "hole_mass_mₑ": 6.1, "hole_masses_by_direction_mₑ": {"along b": 4.7, "normal to the ab plane": 5.9, "along a": 8.8}, "hole_density_of_states_mass_mₑ": 13, "effective_density_of_valence_states_at_300_K_per_cm3": 1.2e+21, "valence_top_at": "zone-boundary point k = (0.5, 0.5, −0.5)", "distance_to_the_next_valence_band_eV": 0.0}, "structure": {"cell": {"a": 15.519, "b": 4.652, "c": 8.122, "beta": 100.35}, "sites": [["Rb", "4i", 0.0588, 0, 0.1916], ["Rb", "4i", 0.1871, 0, 0.5648], ["Rb", "4i", 0.3162, 0, 0.9414], ["K", "4i", 0.4378, 0, 0.3185], ["O", "4i", 0.1247, 0, 0.8677], ["O", "4i", 0.3821, 0, 0.6193]], "relaxed_in": "r²SCAN+rVV10", "starting_structure": "a calculated one from the Alexandria database"}, "ground_state": {"method": "r²SCAN+rVV10", "program": "dft", "energy_above_hull_meV_per_atom": 7, "magnetic_order": "none"}, "notes_on_the_results": {"notes": ["The remaining notes are on the crystal's structure and ground state.", "The crystal's relaxation moved far from the starting structure."]}, "run_times": {"this_property": ["r²SCAN+rVV10 single point with band energies, 6 runs (12 atoms, 36 k-points): from 4 s (bands at 33 k-points) to 16 s (bands at 290 k-points) on 16 vCPUs, summing to 55 s.", "BoltzTraP2, band interpolation and Boltzmann transport (12 atoms, 12 bands, 601 irreducible k-points): 34 s on 4 vCPUs (AMD EPYC).", "Together these used 17 vCPU-minutes."]}}